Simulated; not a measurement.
{"material": "PbSnO₃/KNb₀.₇₅Sb₀.₂₅O₃ on KNb₀.₇₅Sb₀.₂₅O₃(001)", "family": "junctions of perovskite oxides", "design": {"substrate": "KNb0.75Sb0.25O3", "face": "001", "first": "PbSnO3", "second": "KNb0.75Sb0.25O3"}, "junction": "PbSnO₃/KNb₀.₇₅Sb₀.₂₅O₃ on KNb₀.₇₅Sb₀.₂₅O₃(001)", "structure": "perovskite", "substrate": "KNb₀.₇₅Sb₀.₂₅O₃", "face": "(001)", "method": {"program": "dft", "version": "0.2.0 for most permittivities and relaxations of superlattices", "settings": "PAW at 520 eV. Each layer is relaxed in r²SCAN as a strained bulk crystal. Its band edges are those of a dielectric-dependent hybrid, which is PBE0 with its share of exact exchange set once to the inverse of the layer's electronic permittivity in r²SCAN. r²SCAN adds the shifts from a finer k-mesh and from spin–orbit coupling. The potentials at the atoms of an r²SCAN superlattice line up the two layers, whose middles are held while the interfaces relax, and the barriers are the mean of its two interfaces'."}, "check_against_measurements": {"summary": "The barrier for holes was compared with five measured junctions (Schafranek et al., 2011; Treske et al., 2015; Baniecki et al., 2017; Kim et al., 2019; Hoffmann et al., 2026), which are too few for a verdict. Two of the five are photoemission values that their authors think 0.3 and 0.4 eV too small, and two more junctions were left out since laboratories disagree. Its mean error was 0.58 eV in a value, more than the measured values' mean size of 0.34 eV, and 0.43 eV in a change between two junctions, which beats predicting no change (0.73 eV) only through one of the five. Two barriers calculated as 1.1 eV were measured as 0.16 and 0.30 eV, and one calculated as −0.54 eV as 0.15 eV. HSE06, which hadn't been chosen beforehand, did better on the same five, with 0.37 eV in a value and 0.16 eV in a change. The barrier for electrons did worse than predicting no change, with a mean error of 1.2 eV on six junctions, whose values were derived from valence offsets and gaps, or from tunnelling fits that their authors call underestimates (Kim et al., 2017 and 2019; Cho et al., 2021). Alloys and the gaps are unchecked.", "properties": {"barrier for holes": {"bar": "missed, with too few cases, an error in a change of 0.43 eV, against a bar of 0.35 and 0.73 for predicting no change, and an error in a value of 0.58 eV, against a bar of 0.17", "least_change_taken_as_resolved": "0.75 eV"}}, "failed": {"barrier for electrons": "an error in a change of 0.83 eV, against a bar of 0.13 and 0.27 for predicting no change"}}, "warnings": "An alloy is one small ordered cell, the interfaces are undoped, and the atoms don't vibrate. Whether a layer could be grown, or would relax its strain, separate or take another structure, is untested. Each bulk layer keeps a centre of inversion, so a ferroelectric is calculated unpolarised. The superlattice's free planes can polarise. In five junctions with a titanate, barring their moves in the plane changed the r²SCAN line-up by up to 0.05 eV. Relaxed in the DFT code's r²SCAN, eleven alloys' lattice constants lay from 0.1% below to 0.8% above the interpolated ones, so an alloy's strains can be out by that much. Two B cations in equal amounts are in rock-salt order, whose gap may be far from a random alloy's. The layers share an AO plane at one interface and a BO₂ plane at the other, and the barriers are the mean of the two. Those planes leave no charge even where the cations' valences differ, so any electron gas is left out.", "definitions": "The barrier for electrons is the second layer's conduction edge less the first's, and that for holes is the first's valence edge less the second's. Of the four methods, the last is the result, and the only one that the check against measurements speaks of. The substrate only sets the lattice in the plane. Strain is positive under tension, against a lattice that in an alloy is interpolated linearly between calculated ones.", "barriers_from_the_first_layer_into_the_second_eV": {"r²SCAN": {"electrons": -0.775, "holes": 0.414}, "HSE06": {"electrons": -0.753, "holes": 0.609}, "dielectric-dependent hybrid": {"electrons": -0.655, "holes": 0.661}, "that hybrid with spin–orbit coupling": {"electrons": -0.633, "holes": 0.649}}, "calculated_alignment": "staggered (type II)", "layers": [{"material": "PbSnO₃", "is_an_ordered_model_of_an_alloy": false, "strains_along_the_cell_vectors_in_the_plane_percent": [-2.07, -2.07], "principal_strains_in_the_plane_percent": [-2.07, -2.07], "strain_along_the_growth_percent": 2.51, "mean_bonds_A": {"Sn–O": 2.056}, "mean_B_O_B_angles_degrees": {"in the plane": 156.9, "across the plane": 168.2}, "electronic_permittivity_r2scan": 5.57, "share_of_exact_exchange": 0.18, "orbitals_of_the_edges_r2scan": {"valence": {"O 2p": 0.754, "Pb 6s": 0.227, "Pb 6p": 0.008}, "conduction": {"O 2s": 0.135, "O 2p": 0.243, "Sn 5s": 0.579, "Pb 6s": 0.041}}, "gap_eV": {"r²SCAN": 2.374, "HSE06": 3.044, "dielectric-dependent hybrid": 3.197, "that hybrid with spin–orbit coupling": 3.184}, "structure_before_relaxing_A": {"symbols": ["O", "O", "O", "O", "O", "O", "O", "O", "O", "O", "O", "O", "Sn", "Sn", "Sn", "Sn", "Pb", "Pb", "Pb", "Pb"], "cell": [[5.64, 0.0, 0.0], [0.0, 5.64, 0.0], [0.0, 0.0, 8.246669]], "positions": [[1.269, 1.551, -0.206178], [4.089, 1.269, 0.206178], [1.551, 4.371, -0.206178], [4.371, 4.089, 0.206178], [0.281984, 0.0, 2.061667], [2.538016, 2.82, 2.061667], [1.551, 1.269, 4.329513], [4.371, 1.551, 3.917156], [1.269, 4.089, 4.329513], [4.089, 4.371, 3.917156], [-0.281984, 0.0, 6.185002], [3.101984, 2.82, 6.185002], [0.0, 0.0, 0.0], [2.82, 2.82, 0.0], [0.0, 0.0, 4.123334], [2.82, 2.82, 4.123334], [2.82, 0.0, 2.061667], [0.0, 2.82, 2.061667], [2.82, 0.0, 6.185002], [0.0, 2.82, 6.185002]]}, "structure_after_relaxing_A": {"symbols": ["O", "O", "O", "O", "O", "O", "O", "O", "O", "O", "O", "O", "Sn", "Sn", "Sn", "Sn", "Pb", "Pb", "Pb", "Pb"], "cell": [[5.64, 0.0, 0.0], [0.0, 5.64, 0.0], [0.0, -0.064894, 8.348167]], "positions": [[1.129512, 1.624081, 8.249001], [3.949512, 1.131025, 0.099167], [1.690488, 4.444081, 8.249001], [4.510488, 3.951025, 0.099167], [0.215321, -0.016224, 2.087042], [2.604679, 2.803776, 2.087042], [1.690488, 1.098578, 4.27325], [4.510488, 1.656528, 4.074917], [1.129512, 3.918578, 4.27325], [3.949512, 4.476528, 4.074917], [5.424679, -0.048671, 6.261126], [3.035321, 2.771329, 6.261126], [0.0, 0.0, -0.0], [2.82, 2.82, 0.0], [0.0, -0.032447, 4.174084], [2.82, 2.787553, 4.174084], [2.757622, -0.016224, 2.087042], [0.062378, 2.803776, 2.087042], [2.882378, -0.048671, 6.261126], [-0.062378, 2.771329, 6.261126]]}}, {"material": "KNb₀.₇₅Sb₀.₂₅O₃", "is_an_ordered_model_of_an_alloy": true, "strains_along_the_cell_vectors_in_the_plane_percent": [0.0, 0.0], "principal_strains_in_the_plane_percent": [0.0, 0.0], "strain_along_the_growth_percent": -0.04, "mean_bonds_A": {"Nb–O": 1.994, "Sb–O": 1.994}, "mean_B_O_B_angles_degrees": {"in the plane": 180.0, "across the plane": 180.0}, "electronic_permittivity_r2scan": 5.06, "share_of_exact_exchange": 0.198, "orbitals_of_the_edges_r2scan": {"valence": {"O 2p": 1.0}, "conduction": {"Nb 4d": 1.0}}, "gap_eV": {"r²SCAN": 2.012, "HSE06": 2.9, "dielectric-dependent hybrid": 3.203, "that hybrid with spin–orbit coupling": 3.199}, "structure_before_relaxing_A": {"symbols": ["O", "O", "O", "O", "O", "O", "O", "O", "O", "O", "O", "O", "Nb", "Nb", "Nb", "Sb", "K", "K", "K", "K"], "cell": [[5.64, 0.0, 0.0], [0.0, 5.64, 0.0], [0.0, 0.0, 7.976]], "positions": [[1.269, 1.551, -0.199404], [4.089, 1.269, 0.199404], [1.551, 4.371, -0.199404], [4.371, 4.089, 0.199404], [0.281994, 0.0, 1.994], [2.538006, 2.82, 1.994], [1.269, 1.551, 4.187404], [4.089, 1.269, 3.788596], [1.551, 4.371, 4.187404], [4.371, 4.089, 3.788596], [-0.281994, 0.0, 5.982], [3.101994, 2.82, 5.982], [0.0, 0.0, 0.0], [2.82, 2.82, 0.0], [0.0, 0.0, 3.988], [2.82, 2.82, 3.988], [2.82, 0.0, 1.994], [0.0, 2.82, 1.994], [2.82, 0.0, 5.982], [0.0, 2.82, 5.982]]}, "structure_after_relaxing_A": {"symbols": ["O", "O", "O", "O", "O", "O", "O", "O", "O", "O", "O", "O", "Nb", "Nb", "Nb", "Sb", "K", "K", "K", "K"], "cell": [[5.64, 0.0, 0.0], [0.0, 5.64, 0.0], [3.7e-05, 6e-05, 7.972989]], "positions": [[1.410257, 1.410378, 7.972894], [4.229731, 1.410144, 6.4e-05], [1.410305, 4.229917, 7.972924], [4.22978, 4.229683, 9.5e-05], [0.000197, -2.8e-05, 1.993051], [2.819895, 2.819974, 1.992842], [1.409827, 1.409816, 3.986607], [4.230246, 1.409831, 3.986404], [1.409791, 4.23023, 3.986585], [4.230209, 4.230245, 3.986382], [5.639839, 8.8e-05, 5.979938], [2.820142, 2.820086, 5.980147], [0.0, 0.0, -0.0], [2.82, 2.82, -0.0], [1.8e-05, 3e-05, 3.986494], [2.820018, 2.82003, 3.986494], [2.820085, 5.1e-05, 1.987983], [2.2e-05, 2.819997, 1.987964], [2.819951, 9e-06, 5.985005], [1.4e-05, 2.820063, 5.985025]]}}], "superlattice": {"thicknesses_A": {"KNb₀.₇₅Sb₀.₂₅O₃": 21.9, "PbSnO₃": 27.1}, "atoms_held": [1, 3, 6, 8, 11, 14, 17, 20, 23, 26, 29, 31, 34, 36, 39, 42, 45, 48, 51, 53, 56, 59, 63, 66, 70, 73, 76, 79, 82, 85, 89, 92, 95, 98, 102, 105, 108, 111, 115, 118], "structure_before_relaxing_A": {"symbols": ["O", "O", "O", "O", "O", "O", "O", "O", "O", "O", "O", "O", "O", "O", "O", "O", "O", "O", "O", "O", "O", "O", "O", "O", "O", "O", "O", "O", "O", "O", "O", "O", "O", "Nb", "Nb", "Nb", "Nb", "Nb", "Nb", "Nb", "Nb", "Sb", "Sb", "Sb", "K", "K", "K", "K", "K", "K", "K", "K", "K", "K", "K", "O", "O", "O", "O", "O", "O", "O", "O", "O", "O", "O", "O", "O", "O", "O", "O", "O", "O", "O", "O", "O", "O", "O", "O", "O", "O", "O", "O", "O", "O", "O", "O", "O", "O", "O", "O", "O", "O", "O", "Sn", "Sn", "Sn", "Sn", "Sn", "Sn", "Sn", "Sn", "Sn", "Sn", "Sn", "Sn", "Sn", "Pb", "Pb", "Pb", "Pb", "Pb", "Pb", "Pb", "Pb", "Pb", "Pb", "Pb", "Pb", "Pb"], "cell": [[5.64, 0.0, 0.0], [0.0, 5.64, 0.0], [0.000102, -0.21074, 49.057262]], "positions": [[1.410322, 1.199577, 49.057168], [1.410257, 1.410378, 7.972894], [1.410294, 1.410438, 15.945883], [4.229768, 1.410204, 7.973053], [4.229805, 1.410264, 15.946042], [1.41037, 4.019116, 49.057198], [1.410305, 4.229917, 7.972924], [1.410342, 4.229977, 15.945913], [4.229817, 4.229743, 7.973084], [4.229854, 4.229803, 15.946073], [0.000197, -2.8e-05, 1.993051], [0.000234, 3.2e-05, 9.96604], [0.000271, 9.2e-05, 17.939029], [2.819895, 2.819974, 1.992842], [2.819932, 2.820034, 9.965831], [2.819969, 2.820094, 17.93882], [1.409827, 1.409816, 3.986607], [1.409864, 1.409876, 11.959596], [1.409901, 1.409936, 19.932585], [4.230246, 1.409831, 3.986404], [4.230283, 1.409891, 11.959393], [4.23032, 1.409951, 19.932382], [1.409791, 4.23023, 3.986585], [1.409828, 4.23029, 11.959574], [1.409865, 4.23035, 19.932563], [4.230209, 4.230245, 3.986382], [4.230246, 4.230305, 11.959371], [4.230283, 4.230365, 19.93236], [5.639839, 8.8e-05, 5.979938], [5.639876, 0.000148, 13.952927], [2.820142, 2.820086, 5.980147], [2.820179, 2.820146, 13.953136], [2.820216, 2.820206, 21.926125], [0.0, -0.0, 0.0], [3.7e-05, 6e-05, 7.972989], [7.4e-05, 0.00012, 15.945978], [2.820037, 2.82006, 7.972989], [2.820074, 2.82012, 15.945978], [1.8e-05, 3e-05, 3.986494], [5.5e-05, 9e-05, 11.959483], [9.2e-05, 0.00015, 19.932472], [2.820018, 2.82003, 3.986494], [2.820055, 2.82009, 11.959483], [2.820092, 2.82015, 19.932472], [2.820085, 5.1e-05, 1.987983], [2.820122, 0.000111, 9.960972], [2.820159, 0.000171, 17.933961], [2.2e-05, 2.819997, 1.987964], [5.9e-05, 2.820057, 9.960953], [9.6e-05, 2.820117, 17.933942], [2.819951, 9e-06, 5.985005], [2.819988, 6.9e-05, 13.957994], [1.4e-05, 2.820063, 5.985025], [5.1e-05, 2.820123, 13.958014], [8.8e-05, 2.820183, 21.931003], [1.129614, 1.672917, 23.913595], [1.129614, 1.608023, 32.261762], [1.129614, 1.543129, 40.609929], [3.949614, 1.114967, 24.111928], [3.949614, 1.050073, 32.460095], [3.949614, 0.985179, 40.808262], [3.949512, 1.131025, 0.099167], [1.69059, 4.492917, 23.913595], [1.69059, 4.428023, 32.261762], [1.69059, 4.363129, 40.609929], [4.51059, 3.934967, 24.111928], [4.51059, 3.870073, 32.460095], [4.51059, 3.805179, 40.808262], [4.510488, 3.951025, 0.099167], [0.215423, -0.032282, 26.099803], [0.215423, -0.097176, 34.44797], [0.215423, -0.16207, 42.796137], [2.604781, 2.787718, 26.099803], [2.604781, 2.722824, 34.44797], [2.604781, 2.65793, 42.796137], [1.69059, 1.08252, 28.286011], [1.69059, 1.017626, 36.634178], [1.69059, 0.952732, 44.982345], [4.51059, 1.64047, 28.087678], [4.51059, 1.575576, 36.435845], [4.51059, 1.510682, 44.784012], [1.129614, 3.90252, 28.286011], [1.129614, 3.837626, 36.634178], [1.129614, 3.772732, 44.982345], [3.949614, 4.46047, 28.087678], [3.949614, 4.395576, 36.435845], [3.949614, 4.330682, 44.784012], [5.424781, 0.000165, 21.92572], [5.424781, -0.064729, 30.273887], [5.424781, -0.129623, 38.622054], [5.424781, -0.194517, 46.970221], [3.035423, 2.755271, 30.273887], [3.035423, 2.690377, 38.622054], [3.035423, 2.625483, 46.970221], [0.000102, -0.016058, 24.012761], [0.000102, -0.080952, 32.360928], [0.000102, -0.145846, 40.709095], [2.820102, 2.803942, 24.012761], [2.820102, 2.739048, 32.360928], [2.820102, 2.674154, 40.709095], [2.82, 2.82, -0.0], [0.000102, -0.048505, 28.186845], [0.000102, -0.113399, 36.535012], [0.000102, -0.178293, 44.883179], [2.820102, 2.771495, 28.186845], [2.820102, 2.706601, 36.535012], [2.820102, 2.641707, 44.883179], [2.757724, -0.032282, 26.099803], [2.757724, -0.097176, 34.44797], [2.757724, -0.16207, 42.796137], [0.06248, 2.787718, 26.099803], [0.06248, 2.722824, 34.44797], [0.06248, 2.65793, 42.796137], [2.88248, 0.000165, 21.92572], [2.88248, -0.064729, 30.273887], [2.88248, -0.129623, 38.622054], [2.88248, -0.194517, 46.970221], [5.577724, 2.755271, 30.273887], [5.577724, 2.690377, 38.622054], [5.577724, 2.625483, 46.970221]]}, "structure_after_relaxing_A": {"symbols": ["O", "O", "O", "O", "O", "O", "O", "O", "O", "O", "O", "O", "O", "O", "O", "O", "O", "O", "O", "O", "O", "O", "O", "O", "O", "O", "O", "O", "O", "O", "O", "O", "O", "Nb", "Nb", "Nb", "Nb", "Nb", "Nb", "Nb", "Nb", "Sb", "Sb", "Sb", "K", "K", "K", "K", "K", "K", "K", "K", "K", "K", "K", "O", "O", "O", "O", "O", "O", "O", "O", "O", "O", "O", "O", "O", "O", "O", "O", "O", "O", "O", "O", "O", "O", "O", "O", "O", "O", "O", "O", "O", "O", "O", "O", "O", "O", "O", "O", "O", "O", "O", "Sn", "Sn", "Sn", "Sn", "Sn", "Sn", "Sn", "Sn", "Sn", "Sn", "Sn", "Sn", "Sn", "Pb", "Pb", "Pb", "Pb", "Pb", "Pb", "Pb", "Pb", "Pb", "Pb", "Pb", "Pb", "Pb"], "cell": [[5.64, 0.0, 0.0], [0.0, 5.64, 0.0], [0.000102, -0.21074, 49.057262]], "positions": [[1.347032, 1.211928, 48.946507], [1.410257, 1.410378, 7.972894], [1.374225, 1.409733, 15.949261], [4.229768, 1.410204, 7.973053], [4.192979, 1.406522, 15.951071], [1.408152, 4.089973, 48.888049], [1.410305, 4.229917, 7.972924], [1.374613, 4.223973, 15.941744], [4.229817, 4.229743, 7.973084], [4.193348, 4.228048, 15.945609], [0.020987, -0.014704, 1.965409], [0.000234, 3.2e-05, 9.96604], [-0.001442, -0.018726, 17.939408], [2.781357, 2.855949, 2.032498], [2.819932, 2.820034, 9.965831], [2.807792, 2.824261, 17.940146], [1.398208, 1.409777, 3.999203], [1.409864, 1.409876, 11.959596], [1.431485, 1.384822, 19.922208], [4.229793, 1.41101, 3.980388], [4.230283, 1.409891, 11.959393], [4.243065, 1.402841, 19.892619], [1.396953, 4.241743, 4.016403], [1.409828, 4.23029, 11.959574], [1.41827, 4.218688, 19.954928], [4.229196, 4.242814, 3.996037], [4.230246, 4.230305, 11.959371], [4.227488, 4.229076, 19.934835], [5.632095, 0.00717, 5.983532], [5.639876, 0.000148, 13.952927], [2.821612, 2.81951, 5.980178], [2.820179, 2.820146, 13.953136], [2.857301, 2.712977, 21.897612], [-0.014686, 0.00725, 0.017535], [3.7e-05, 6e-05, 7.972989], [0.108154, -0.004547, 15.94813], [2.820037, 2.82006, 7.972989], [2.926069, 2.817234, 15.94255], [-0.002318, 0.002369, 4.004571], [5.5e-05, 9e-05, 11.959483], [0.009311, -0.003212, 19.939645], [2.813016, 2.826627, 3.979104], [2.820055, 2.82009, 11.959483], [2.831665, 2.81416, 19.925832], [2.812633, 0.010954, 1.982316], [2.820122, 0.000111, 9.960972], [2.848288, -0.006391, 17.934374], [-0.013418, 2.822512, 1.9819], [5.9e-05, 2.820057, 9.960953], [0.027191, 2.81522, 17.937163], [2.818456, 0.003711, 5.984751], [2.819988, 6.9e-05, 13.957994], [-0.003824, 2.821608, 5.984749], [5.1e-05, 2.820123, 13.958014], [0.021913, 2.82686, 21.954062], [1.194105, 1.632256, 24.055789], [1.129614, 1.608023, 32.261762], [1.136823, 1.535611, 40.651597], [3.968954, 1.128541, 24.035944], [3.949614, 1.050073, 32.460095], [3.957582, 0.987078, 40.819268], [4.213105, 1.358169, -0.011063], [1.708302, 4.501955, 23.891851], [1.69059, 4.428023, 32.261762], [1.688621, 4.35661, 40.583782], [4.475884, 3.986348, 24.080014], [4.51059, 3.870073, 32.460095], [4.51725, 3.797555, 40.78238], [4.288279, 4.225038, -0.09393], [0.190981, -0.180077, 26.103907], [0.215423, -0.097176, 34.44797], [0.193446, -0.292329, 42.800916], [2.645445, 2.951071, 26.104346], [2.604781, 2.722824, 34.44797], [2.628264, 2.779657, 42.796123], [1.693641, 1.086757, 28.2246], [1.69059, 1.017626, 36.634178], [1.714767, 0.915707, 44.91365], [4.514356, 1.649724, 28.054969], [4.51059, 1.575576, 36.435845], [4.52011, 1.521541, 44.766945], [1.13132, 3.907669, 28.317467], [1.129614, 3.837626, 36.634178], [1.104343, 3.744429, 45.017351], [3.93712, 4.481659, 28.149804], [3.949614, 4.395576, 36.435845], [3.92358, 4.343601, 44.861783], [5.602314, 0.017772, 21.908887], [5.437046, 0.032136, 30.272995], [5.424781, -0.129623, 38.622054], [5.518031, -0.076648, 46.958098], [3.022582, 2.667114, 30.273714], [3.035423, 2.690377, 38.622054], [2.981355, 2.480688, 46.946082], [0.016523, -0.009051, 24.01546], [0.000102, -0.080952, 32.360928], [0.001513, -0.147736, 40.709204], [2.834123, 2.815875, 24.015637], [2.820102, 2.739048, 32.360928], [2.823476, 2.669841, 40.706855], [2.805075, 2.834059, -0.011486], [-0.000969, -0.043268, 28.187528], [0.000102, -0.113399, 36.535012], [-0.007238, -0.186049, 44.889184], [2.824468, 2.778854, 28.187069], [2.820102, 2.706601, 36.535012], [2.810199, 2.636268, 44.879511], [2.766867, -0.084021, 26.109636], [2.757724, -0.097176, 34.44797], [2.759015, -0.220103, 42.806817], [0.074136, 2.856712, 26.076558], [0.06248, 2.722824, 34.44797], [0.055706, 2.703828, 42.781506], [2.86165, 0.058359, 22.064598], [2.874988, -0.018326, 30.264707], [2.88248, -0.129623, 38.622054], [2.828808, -0.132168, 46.963843], [5.579648, 2.715847, 30.277791], [5.577724, 2.690377, 38.622054], [5.549801, 2.558886, 46.975419]]}}, "run_times": ["r²SCAN relaxation of a strained layer in the DFT code, 4 runs (20 atoms): 22 to 31 s each on 16 vCPUs (AMD EPYC).", "r²SCAN bands and permittivity of a strained layer in the DFT code, 2 runs (20 atoms): 119 to 149 s each on 16 vCPUs (AMD EPYC, Intel Xeon).", "r²SCAN, HSE06, dielectric-dependent hybrid and spin–orbit levels of a strained layer in the DFT code, 2 runs (20 atoms): 176 to 197 s each on 16 vCPUs (AMD EPYC, Intel Xeon).", "r²SCAN relaxation of the superlattice (120 atoms): 385 s on 16 vCPUs (Intel Xeon)."]}